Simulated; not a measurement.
{"formula": "NaCuSc2Se4", "space_group": "Cmcm", "property": "orbital make-up of the electronic states", "method": {"name": "r²SCAN, with Löwdin's projections of the states", "program": "our DFT code", "known_error": "In our tests on 61 crystals, our DFT code and VASP agreed within 0.05 eV on a centre and 1 point on a share nine times in ten, but another choice of orbitals often changes a share by 10 to 60% of itself, and typically moves a centre by 0.1 eV, or by 0.3 for an early metal's d and 0.7 for a metal's p."}, "notes": ["Our DFT code projects the states on free atoms' orbitals, made orthogonal by Löwdin's method, and our own script averages over energy, so counts and shares are approximate.", "A shell's centre is the mean energy of the middle 80% of its filled states, over all its element's atoms, and its marks are the means around their 10% and 90% points. Its count includes its share of the bonds, so a formally empty shell has one too.", "Energies are from the valence-band top, and states are counted down to −12 eV, or −17 for Sc 3d and Se 4p. A shell may have gaps between its marks, so its centre is a mean and needn't be a level. Weight in a distant band can pull a mark far out, and the centre too.", "The shares of the highest filled and the lowest empty state are means over any states that are degenerate with them. Those within 0.3 eV can differ, since a flatter band nearby can outweigh that state.", "The rest of the states lies in shells that aren't named, such as most elements' outer s, or in no orbital, as between the atoms. Most metals' empty p shells aren't projected on, so their neighbours' counts and shares take in part of that weight.", "The d shell of Sc is wide enough to take in part of the neighbours' states, so its weight in the filled states can be too high.", "These states are calculated without spin–orbit coupling, which would split Se 4p.", "The remaining notes are on the crystal's structure and ground state.", "r²SCAN puts Cu's and Ag's filled d levels too high, so such a compound's gap is typically 0.6 to 1.1 eV too narrow, and can close."], "structure": {"cell": {"a": 3.872, "b": 13.002, "c": 13.766}, "sites": [["Na", "4c", 0, 0.1218, 0.25], ["Cu", "4c", 0, 0.8431, 0.25], ["Sc", "8f", 0, 0.3671, 0.0686], ["Se", "4a", 0, 0, 0], ["Se", "4c", 0, 0.451, 0.25], ["Se", "8f", 0, 0.2691, 0.6109]], "relaxed_in": "r²SCAN", "starting_structure": "a calculated one from the Alexandria database"}, "values": {"filled_shells": {"Cu 3d": {"electrons_per_atom": 9.7, "centre_eV": -2.33, "lower_mark_eV": -3.8, "upper_mark_eV": -1.0}, "Sc 3d": {"electrons_per_atom": 1.7, "centre_eV": null, "lower_mark_eV": null, "upper_mark_eV": -1.2}, "Se 4p": {"electrons_per_atom": 4.9, "centre_eV": -3.05, "lower_mark_eV": -4.8, "upper_mark_eV": -1.1}}, "shares_within_0.3_eV_of_the_valence_band_top_percent": {"Se 4p": 58, "Cu 3d": 32, "Sc 3d": 8, "the rest": 2}, "shares_within_0.3_eV_of_the_conduction_band_bottom_percent": {"Sc 3d": 83, "Se 4p": 10, "Cu 3d": 1, "the rest": 6}, "shares_of_the_highest_filled_state_percent": {"Se 4p": 63, "Cu 3d": 31, "Sc 3d": 5, "the rest": 1}, "shares_of_the_lowest_empty_state_percent": {"Sc 3d": 80, "Se 4p": 10, "Cu 3d": 3, "the rest": 6}}, "ground_state": {"method": "r²SCAN", "program": "our DFT code", "energy_above_hull_meV_per_atom": 23, "magnetic_order": "none"}, "notes_on_the_results": {"notes": ["Part of Sc 3d lies far down, among the s bands, which pull its lower mark down to −8.7 eV, and can pull its centre too, which comes out at −3.01 eV, so neither is given as a value."]}, "run_times": {"this_property": ["Our DFT code, r²SCAN single point with density of states (16 atoms, 192 k-points, 900-point k-mesh for the density of states): 2.2 min on 16 vCPUs (Intel Xeon)."]}}